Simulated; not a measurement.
{"material": "amorphous Si₅₆La₃₆Ti₈ oxide", "nominal_atomic_percent": {"La": 12.77, "O": 64.54, "Si": 19.86, "Ti": 2.84}, "how_its_cells_were_made": "The learned potential PET-MAD-S 1.6 cooled 6 melts of about 100 atoms (starting temperature 3900 to 4300 K) at 85 to 95 K/ps, with its pressure corrected to DFT's, to 45% of their starting temperature, and then to 300 K in a few ps. VASP, in r²SCAN+rVV10 without spin, then relaxed each glass's atoms and volume at 0 K. Springs kept the hot anions from pairing. So fast a quench leaves more disorder than a real glass has, and the composition may really crystallise or unmix.", "cell": "Number 2 of 6. One cell's values scatter about the glass's.", "atoms_in_the_cell": {"La": 14, "O": 67, "Si": 20, "Ti": 3}, "structure": {"method": "A learned potential's quench, last relaxed in r²SCAN+rVV10 by our DFT code.", "cubic_cell_side_angstrom": 11.284, "positions_angstrom": {"La": [[7.19, 9.78, 0.61], [0.79, 7.79, 2.26], [4.6, 9.14, 9.02], [0.32, 2.65, 3.43], [2.32, 1.27, 9.73], [10.1, 0.37, 7.14], [11.03, 5.96, 5.32], [0.16, 7.98, 8.52], [7.24, 9.81, 5.35], [6.11, 6.51, 0.26], [8.43, 1.96, 0.8], [4.0, 0.87, 6.11], [6.96, 6.09, 6.67], [5.86, 3.76, 3.59]], "O": [[9.19, 5.06, 6.15], [4.53, 1.78, 2.86], [0.49, 3.55, 5.7], [5.86, 1.14, 7.47], [1.26, 10.51, 2.99], [11.26, 5.13, 3.16], [8.19, 5.95, 11.16], [2.2, 5.63, 0.99], [8.4, 10.27, 7.61], [4.64, 4.71, 7.67], [9.37, 2.8, 4.66], [5.19, 4.43, 10.32], [0.63, 4.35, 10.63], [5.1, 1.88, 9.94], [9.1, 11.08, 11.16], [9.85, 8.33, 10.69], [2.69, 6.12, 3.53], [6.41, 3.27, 0.87], [0.55, 0.47, 0.06], [9.6, 3.41, 9.64], [2.55, 3.18, 7.4], [7.09, 8.27, 10.02], [8.88, 2.66, 7.23], [5.1, 5.8, 4.86], [7.43, 10.44, 3.08], [6.26, 10.8, 9.58], [5.52, 11.21, 4.75], [2.52, 8.63, 7.78], [4.87, 10.15, 2.27], [6.53, 0.61, 1.08], [7.42, 4.52, 8.42], [1.33, 7.03, 10.29], [2.94, 8.31, 1.96], [9.92, 3.63, 1.59], [7.08, 3.84, 5.54], [1.84, 1.21, 4.69], [3.72, 2.7, 0.49], [11.19, 10.78, 5.35], [10.22, 6.03, 9.62], [2.4, 10.08, 5.45], [6.35, 8.44, 7.33], [8.59, 5.54, 2.94], [9.84, 1.12, 2.82], [2.69, 3.66, 2.68], [9.01, 7.56, 7.72], [7.6, 7.76, 1.99], [7.59, 1.91, 9.41], [0.86, 7.88, 5.99], [4.69, 5.28, 1.95], [2.75, 5.39, 5.98], [7.63, 7.42, 4.69], [0.24, 4.54, 8.03], [1.94, 1.36, 1.87], [7.34, 1.87, 3.29], [9.99, 7.62, 3.53], [8.59, 0.45, 5.26], [11.13, 10.22, 9.07], [2.84, 4.96, 9.64], [2.85, 10.59, 0.62], [0.51, 1.9, 8.04], [4.85, 6.74, 9.34], [3.35, 0.01, 8.43], [0.44, 9.6, 0.94], [4.79, 8.77, 0.11], [4.27, 3.18, 5.44], [3.5, 7.84, 5.41], [10.42, 6.29, 1.03]], "Si": [[4.36, 5.25, 9.18], [1.39, 11.02, 1.35], [1.28, 10.98, 4.59], [10.77, 4.51, 9.49], [8.73, 1.37, 3.97], [3.6, 4.11, 6.54], [3.13, 5.2, 2.24], [6.19, 1.02, 9.02], [5.22, 3.0, 11.12], [9.54, 6.75, 10.96], [3.85, 9.41, 1.28], [8.25, 3.22, 8.67], [9.97, 5.12, 2.14], [3.61, 6.32, 4.9], [1.76, 5.56, 10.7], [3.28, 2.25, 2.0], [2.3, 8.62, 6.19], [8.41, 7.21, 3.28], [0.9, 3.23, 7.22], [8.61, 3.58, 5.88]], "Ti": [[7.84, 8.74, 8.41], [6.0, 0.23, 2.88], [10.63, 10.27, 10.82]]}}, "density": {"method": "The volume that VASP's r²SCAN+rVV10 gave after the learned potential's quench.", "known_error": "It was 4% from the measured density (root mean square) in 45 oxide glasses and dense films.", "g_per_cm3": 4.3}, "thermal_conductivity": {"method": "Calculated by the harmonic theory of Allen and Feldman, in r²SCAN+rVV10 without spin, by our plane-wave PAW DFT code. That relaxed the cell's atoms again at its volume, to 0.003 eV/Å, and found its force constants by perturbation theory, at 500 eV and Γ. They were interpolated to 4×4×4 wavevectors, with the long-ranged forces of the Born charges. A mode's diffusivity sums its couplings to the others by the heat flux, and we gave that sum's delta function a Gaussian's standard deviation of 1.2 meV, which is four spacings of the lower half of the modes. The modes have Bose–Einstein statistics, and the structure is frozen at every temperature. Anharmonicity, the long free paths of sound waves, any electrons' heat and a film's interfaces are left out.", "known_error": "It usually reads low, and it failed its check on films. For about 55 bulk oxide glasses at room temperature, it gave a median 0.8 of the measured value, and 0.65 to 1.1 for eight in ten. About a quarter of those were measured as diffusivities, which we multiplied by our own heat capacities. For 19 oxide and nitride films the median was 0.8 too, but that range was 0.5 to 1.6, and it predicted the changes between one laboratory's films no better than assuming none. In–Zn and In–Ga–Zn oxides read 0.45 to 0.75, and no oxide of Hf or Zr could be checked. Other temperatures are nearly unchecked, and the cold values can be much lower still, as Si₃N₄'s was at 100 K.", "at_300_k_w_per_m_k": 0.68, "along_x_y_and_z_at_300_k_w_per_m_k": [0.646, 0.683, 0.709], "by_temperature_w_per_m_k": {"100 K": 0.365, "150 K": 0.488, "200 K": 0.574, "250 K": 0.635, "300 K": 0.68, "400 K": 0.74, "500 K": 0.777, "600 K": 0.801}}, "dielectric_response": {"method": "Perturbation theory in r²SCAN+rVV10 by our DFT code, on a shifted 2×2×2 mesh, with the ions' part from the harmonic modes at Γ. One soft mode can dominate that part in a cell.", "known_error": "These weren't themselves checked against measurements. In 356 oxide cells both constants were a median 2% above those of a method in VASP, whose static constant erred by about 25% against measured oxides. That one was 1.6 to 1.8 times too high for five of nine films with much La or Zr, and only 0.4 to 0.6 of the four highest measured constants, those of Nb₂O₅, SrTa₂O₆, LaLuO₃ and a bismuth borate.", "electronic_dielectric_constant": 3.25, "static_dielectric_constant": 13.1, "mean_born_charges_e": {"La": 4.04, "O": -2.03, "Si": 3.35, "Ti": 4.07}}, "run_times": ["r²SCAN+rVV10 relaxation, perturbation theory with a field and Allen–Feldman sums in our DFT code (104 atoms): 626 s on 16 vCPUs (AMD EPYC)."]}